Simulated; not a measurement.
{"formula": "Ga2S3", "space_group": "Cc", "property": "point defect", "of": {"defect": "F on S's site", "site": ["S", "4a", 0.202, 0.0894, 0.6343]}, "method": {"name": "HSE06 supercell at one k-point, with the atoms held where r²SCAN left them after a search in PBEsol, and corrected for its size", "program": "VASP 6.6.1, with our DFT code for the band gap and the permittivities, and pydefect 0.10.1 for the correction", "known_error": "Twenty donors' levels were 0.13 eV from measured ones on average, but the eight deeper than 0.1 eV were 0.3 off and the worst 1.2."}, "notes": ["Only the nearest neighbours are listed, so longer bonds may be left out.", "The remaining notes are on the crystal's structure and ground state.", "The gap in r²SCAN is typically 20 to 30% too narrow, by our tests."], "caution": "Some of these results are doubtful; see the notes after them.", "values": {"host_band_gap_eV": 2.94, "stable_charges": [1, -1], "transition_levels": [{"charges": "+1/-1", "above_valence_band_eV": 1.96, "below_conduction_band_eV": 0.98}]}, "structure": {"cell": {"a": 11.254, "b": 6.459, "c": 7.059, "beta": 121.07}, "sites": [["Ga", "4a", 0, 0.0663, 0], ["Ga", "4a", 0.159, 0.4024, 0.4902], ["S", "4a", 0.0304, 0.4128, 0.1076], ["S", "4a", 0.202, 0.0894, 0.6343], ["S", "4a", 0.3631, 0.4129, 0.117]], "relaxed_in": "r²SCAN", "starting_structure": "a measured one from the Crystallography Open Database"}, "ground_state": {"method": "r²SCAN", "program": "our DFT code", "energy_above_hull_meV_per_atom": 0, "magnetic_order": "none"}, "notes_on_the_results": {"notes": ["Charges from +1 to −3 were calculated, in a supercell of 50 atoms whose images lie 9.7 Å apart. There, at one mean-value k-point, away from Γ, VASP relaxed 20 defect structures with PBEsol, and then, with r²SCAN, the best at each charge that the defect held. A relaxation stops, often at its first step in the second functional, once it is predicted to gain under 4 meV more in the first or 8 meV in the second, and that gain is counted. One that runs out of steps may have up to 50 meV left. The size correction (after Kumagai and Oba) uses a static permittivity of 7.8 to 11.7 by axis. Of three sites it is on the one that is lowest at a charge of +1, by 0.19 and 0.95 eV in PBEsol. Its other charges were started only there, and on another site its levels may differ.", "VASP then ran HSE06 on five of the defect's structures and on the perfect cell, with the atoms held. Those are the states that were stable in r²SCAN or might become so, and the hybrid hasn't tested any other charge. The valence-band top is the perfect cell's highest level, moved by r²SCAN's step from its k-point to the true top, and the gap of 2.9 eV is HSE06's by our DFT code.", "As the Fermi level rises through the gap, the defect's charge goes from +1 to −1. (+1/−1) lies 1.96 eV above the valence-band top and 0.98 eV below the conduction-band bottom. It takes more than one electron at once (negative U), and there the charge 0 lies 0.29 eV higher.", "Counting from the valence-band top, the study from r²SCAN's energies, in the same gap, has (+1/−1) at 1.87 eV.", "At a charge of +1, it has 2 Ga at 1.95 Å, where S had 2 Ga at 2.20 Å, and lies 0.8 Å off the site. At a charge of −1, it has 1 Ga at 1.83 Å, where S had 2 Ga at 2.20 Å, and lies 1.2 Å off the site.", "HSE06 often makes so wide a gap too narrow, by a few tenths of an eV or, in the widest, by over 2 eV, so levels may lie further from one edge or both than is given, and one just inside the true gap may be missed."]}, "run_times": {"this_property": ["Our DFT code, r²SCAN single point (10 atoms, 48 k-points): 10 s on 4 vCPUs (AMD EPYC).", "Our DFT code, HSE06 single point with band energies (10 atoms, 48 k-points, bands at 3 k-points): 65 s on 16 vCPUs (AMD EPYC).", "Our DFT code, r²SCAN single point with band energies (10 atoms, 100 k-points, bands at 4 k-points): 10 s on 4 vCPUs (AMD EPYC).", "Our DFT code, r²SCAN DFPT Γ-point phonons, permittivity and Born charges with their ground state (10 atoms, 72 k-points, further k-points of its own for the field's response): 42 s on 16 vCPUs (AMD EPYC).", "pydefect, finite-size charge corrections, 25 runs: 2 to 4 s each on 4 vCPUs, summing to 64 s.", "Its runs, timed or not, include those on the perfect crystal, and the semilocal search for the defect's structures."]}}